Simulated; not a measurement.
{"formula": "Pa7Tl", "space_group": "Fm-3m", "property": "Bader charges", "method": {"name": "r²SCAN, with Bader's analysis of the density", "program": "our DFT code", "known_error": "In our tests on over 100 crystals, our DFT code's and VASP's mean charges of an element differed by 0.01 e in the median, and by about 0.3 e at most, in perchlorates, where our DFT code's match a calculation with all the electrons."}, "notes": ["Sites are numbered by element in the order of the structure's list, and are given only where an element's atoms differ by 0.05 e or more.", "A Bader charge is not an oxidation state: in a salt it's usually smaller, and in an alloy it also counts how the atoms share the space.", "Our own script averages the atoms' charges, and gives any maximum of the density on a bond between two like atoms of a non-metal or metalloid to those atoms.", "Electrons between the atoms, as in an electride, count as an atom's unless the density has a maximum there.", "The values leave out spin–orbit coupling.", "The remaining notes are on the crystal's structure and ground state.", "Few compounds of Pa have been made, so a missing competing phase is likelier than usual.", "DFT can miss strong correlation in the 5f bands of protactinium, so the real states at the Fermi level may be quite different."], "structure": {"cell": {"a": 9.241}, "sites": [["Pa", "4a", 0, 0, 0], ["Pa", "24d", 0, 0.25, 0.25], ["Tl", "4b", 0.5, 0.5, 0.5]], "relaxed_in": "r²SCAN", "starting_structure": "a calculated one from the Alexandria database"}, "values": {"mean_charges_e": {"Pa": 0.16, "Tl": -1.09}, "charges_of_unlike_sites_e": {"Pa1": -0.18, "Pa2": 0.21}, "mean_basin_volumes_Å3": {"Pa": 24.7, "Tl": 24.5}}, "ground_state": {"method": "r²SCAN", "program": "our DFT code", "energy_above_hull_meV_per_atom": 10, "magnetic_order": "none"}, "run_times": {"this_property": ["Our DFT code, r²SCAN single point with Bader charges (8 atoms, 432 k-points): 34 s on 4 vCPUs (Intel Xeon)."]}}